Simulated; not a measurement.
{"formula": "AgGaO2", "space_group": "I-42d", "property": "infrared spectrum", "method": {"name": "r²SCAN, from the harmonic vibrations at Γ and the Born charges", "program": "dft", "known_error": "In our tests of r²SCAN on 200 measured infrared and Raman lines of 41 crystals, half of the frequencies were within 1.6% and nine in ten within 7%, soft ones worst, but no intensity was compared with a measurement."}, "notes": ["By symmetry, the optical modes are A1 + 3B1, seen in Raman spectra alone; 3B2 + 6E, seen in both Raman and infrared spectra; and 2A2, seen in neither.", "Only a few kinds of bond are examined in naming a mode's motion, so it may also stretch others.", "The lines are at their harmonic, transverse frequencies. Stability away from Γ wasn't calculated. Intensities are areas, averaged over directions and for a mole of the formula as it's written. A relative one has the largest as 100, and is null where symmetry forbids the line. Brackets give the direction of the field that is absorbed. Only the main shares of the kinetic energy are given.", "The remaining notes are on the crystal's structure and ground state.", "r²SCAN puts Cu's and Ag's filled d levels too high, so such a compound's gap is typically 0.8 to 1.5 eV too narrow, and can close."], "caution": "The crystal's structure or ground state is in some doubt; see the notes after the results.", "values": {"infrared_active_lines": 9, "strongest_line_cm-1": 458, "its_intensity_km_per_mol": 751, "total_intensity_km_per_mol": 2087, "highest_polar_longitudinal_frequency_cm-1": 730, "lines": [{"frequency_cm-1": 49, "symmetry": "E (⊥ c)", "relative_intensity": 0, "raman_active": true, "kinetic_energy": "Ag 86%"}, {"frequency_cm-1": 49, "symmetry": "B1", "relative_intensity": null, "raman_active": true, "kinetic_energy": "Ag 98%"}, {"frequency_cm-1": 58, "symmetry": "B2 (∥ c)", "relative_intensity": 3, "raman_active": true, "kinetic_energy": "Ag 48%, Ga 37%"}, {"frequency_cm-1": 125, "symmetry": "E (⊥ c)", "relative_intensity": 4, "raman_active": true, "kinetic_energy": "Ag 46%, Ga 43%"}, {"frequency_cm-1": 230, "symmetry": "E (⊥ c)", "relative_intensity": 2, "raman_active": true, "kinetic_energy": "O 58%, Ga 30%"}, {"frequency_cm-1": 246, "symmetry": "E (⊥ c)", "relative_intensity": 25, "raman_active": true, "kinetic_energy": "Ga 49%, O 47%"}, {"frequency_cm-1": 257, "symmetry": "B2 (∥ c)", "relative_intensity": 42, "raman_active": true, "kinetic_energy": "O 81%, Ga 19%"}, {"frequency_cm-1": 267, "symmetry": "B1", "relative_intensity": null, "raman_active": true, "kinetic_energy": "Ga 83%, O 15%"}, {"frequency_cm-1": 309, "symmetry": "A2", "relative_intensity": null, "raman_active": false, "kinetic_energy": "O 100%"}, {"frequency_cm-1": 454, "symmetry": "A1", "relative_intensity": null, "raman_active": true, "kinetic_energy": "O 100%"}, {"frequency_cm-1": 458, "symmetry": "E (⊥ c)", "relative_intensity": 100, "raman_active": true, "kinetic_energy": "O 69%, Ga 31%", "motion": "stretches Ga–O"}, {"frequency_cm-1": 468, "symmetry": "B1", "relative_intensity": null, "raman_active": true, "kinetic_energy": "O 84%, Ga 15%", "motion": "stretches Ga–O"}, {"frequency_cm-1": 672, "symmetry": "B2 (∥ c)", "relative_intensity": 42, "raman_active": true, "kinetic_energy": "O 89%", "motion": "stretches Ga–O"}, {"frequency_cm-1": 690, "symmetry": "E (⊥ c)", "relative_intensity": 61, "raman_active": true, "kinetic_energy": "O 89%", "motion": "stretches Ga–O"}, {"frequency_cm-1": 751, "symmetry": "A2", "relative_intensity": null, "raman_active": false, "kinetic_energy": "O 100%", "motion": "stretches Ga–O"}]}, "structure": {"cell": {"a": 5.113, "c": 8.275}, "sites": [["Ag", "4a", 0, 0, 0], ["Ga", "4b", 0, 0, 0.5], ["O", "8d", 0.3373, 0.25, 0.125]], "relaxed_in": "r²SCAN", "starting_structure": "a calculated one from the Open Quantum Materials Database"}, "ground_state": {"method": "r²SCAN", "program": "dft", "energy_above_hull_meV_per_atom": 88, "magnetic_order": "none"}, "notes_on_the_results": {"notes": ["The Born charges, as means over directions and each element's atoms, are 1.36 for Ag, 2.88 for Ga and −2.12 for O. A line's dipole needn't follow from the mean Born charges, since their principal values run from −2.61 to −1.76 for O.", "The remaining notes are on the crystal's structure and ground state.", "The crystal lies 88 meV per atom above another structure of this formula, one from the Materials Project in space group P6_3/mmc."]}, "run_times": {"this_property": ["r²SCAN DFPT Γ-point phonons, permittivity and Born charges with their ground state (8 atoms, 400 k-points, further k-points of its own for the field's response): 2.1 min on 16 vCPUs (Intel Xeon)."]}}